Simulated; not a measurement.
{"formula": "Ca2PdPt3Al4", "space_group": "P-4m2", "property": "Bader charges", "method": {"name": "r²SCAN, with Bader's analysis of the density", "program": "our DFT code", "known_error": "In our tests on over 100 crystals, our DFT code's and VASP's mean charges of an element differed by 0.01 e in the median, and by about 0.3 e at most, in perchlorates, where our DFT code's match a calculation with all the electrons."}, "notes": ["Sites are numbered by element in the order of the structure's list, and are given only where an element's atoms differ by 0.05 e or more.", "A Bader charge is not an oxidation state: in a salt it's usually smaller, and in an alloy it also counts how the atoms share the space.", "Our own script averages the atoms' charges, and gives any maximum of the density on a bond between two like atoms of a non-metal or metalloid to those atoms.", "Electrons between the atoms, as in an electride, count as an atom's unless the density has a maximum there.", "The values leave out spin–orbit coupling."], "values": {"mean_charges_e": {"Ca": 1.45, "Pd": -1.45, "Pt": -2.93, "Al": 1.83}, "charges_of_unlike_sites_e": {"Pt1": -2.27, "Pt2": -3.26}, "mean_basin_volumes_Å3": {"Ca": 13.6, "Pd": 24.7, "Pt": 35.0, "Al": 7.6}}, "structure": {"cell": {"a": 4.299, "c": 10.117}, "sites": [["Ca", "2g", 0, 0.5, 0.246], ["Pd", "1a", 0, 0, 0], ["Pt", "1b", 0.5, 0.5, 0], ["Pt", "2g", 0, 0.5, 0.6324], ["Al", "1c", 0.5, 0.5, 0.5], ["Al", "1d", 0, 0, 0.5], ["Al", "2g", 0, 0.5, 0.8762]], "relaxed_in": "r²SCAN", "starting_structure": "a calculated one from the Alexandria database"}, "ground_state": {"method": "r²SCAN", "program": "our DFT code", "energy_above_hull_meV_per_atom": 0, "magnetic_order": "none"}, "run_times": {"this_property": ["Our DFT code, r²SCAN single point with Bader charges (10 atoms, 486 k-points): 42 s on 4 vCPUs (AMD EPYC)."]}}